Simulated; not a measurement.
{"formula": "Ca2BiIrO8", "space_group": "Cmmm", "property": "refractive index and optical absorption", "method": {"name": "r²SCAN by independent particles, moved to HSE06's gap, without excitons, local fields, phonons or spin–orbit coupling", "program": "dft", "known_error": "In our tests on 54 crystals with direct gaps over 1.2 eV, it missed the refractive index measured below the gap by 3% on average, while Abbe numbers were about a quarter too high, and absorption near the edge was often only half the measured."}, "notes": ["The onsets share the error of HSE06's gap. We have no test on such crystals, and in our tests on nine compounds of Pd, Pt or Ir without moments, none an oxide, fluoride or chloride, HSE06 missed the measured gap by 0.3 eV on average, either way.", "Coordinates of k are in the reciprocal axes of the conventional cell."], "caution": "Some of these results are doubtful; see the notes after them.", "structure": {"cell": {"a": 7.019, "b": 7.233, "c": 6.576}, "sites": [["Ca", "4k", 0, 0, 0.2511], ["Bi", "2b", 0.5, 0, 0], ["Ir", "2c", 0.5, 0, 0.5], ["O", "4g", 0.2117, 0, 0], ["O", "4h", 0.2445, 0, 0.5], ["O", "8n", 0, 0.3232, 0.2778]], "relaxed_in": "r²SCAN", "starting_structure": "a calculated one from the Alexandria database"}, "values": {"refractive_index_at_long_wavelengths": 2.69, "electronic_permittivity": 7.34, "refractive_index_at_589_nm": 3.6, "refractive_index_at_589_nm_by_polarisation": {"along a": 3.42, "along b": 3.03, "along c": 4.34}, "birefringence_at_long_wavelengths": 0.633, "birefringence_at_589_nm": 1.309, "abbe_number": null, "onset_of_direct_absorption_at_1_per_μm_eV": 1.55, "onset_above_band_gap_eV": 0.31, "onset_of_direct_absorption_at_10_per_μm_eV": 1.64, "direct_absorption_at_589_nm_per_μm": 24, "efficiency_of_an_ideal_solar_cell_0.5_μm_thick_by_direct_absorption_percent": 23.6}, "ground_state": {"method": "r²SCAN", "program": "dft", "energy_above_hull_meV_per_atom": 89, "magnetic_order": "none"}, "notes_on_the_results": {"notes": ["Every transition is moved up by 0.82 eV, which makes the least direct gap 1.53 eV, as in HSE06. The band gap in HSE06 is 1.24 eV, and without phonons nothing is absorbed between the two.", "The transition across r²SCAN's least direct gap, at the zone-boundary point k = (0.5, 0.5, 0), is forbidden or nearly so: its Kane energy 2|p|²/m is under 0.01 eV. No transition at that point up to 3.0 eV higher has a mean Kane energy of 1 eV.", "The polarisations' onsets lie close together: their spread, from where one reaches 1 per μm to where all do, is 0.05 eV.", "Up to 9 eV, the mean ε₂, smoothed by 0.1 eV, has peaks of 9.1 at 2.5 eV, 8.6 at 3.6 eV, 2.9 at 5.0 eV and 5.9 at 6.5 eV.", "Light of 589 nm lies above the direct gap, so the index there is the real part of a complex one, which we haven't tested and which can change fast with the wavelength. The mean index doesn't rise from 656 nm to 486, where it is 3.09 and 2.57, so it has no Abbe number.", "The mean indices, the absorption, its onsets and the efficiency are from n and k averaged over the three principal polarisations, whose permittivities are the eigenvalues of the complex tensor. The electronic permittivity is the mean of those eigenvalues in the static limit, and so needn't be the mean index squared. At 589 nm the three polarisations have indices of 3.03, 3.42 and 4.34, and coefficients 4πk/λ of 11, 9.3 and 51 per μm. Where the polarisations differ much, a real film or powder can be far from their mean, depending on its grains' size and orientation.", "Sunlight (AM1.5G) offers 37.9 mA/cm² above the band gap of 1.24 eV, of which a film 500 nm thick on a mirror, with no reflection at its front, absorbs 27.3 by direct transitions. With only the radiative loss of a perfect absorber with that gap, a film's efficiency would be 23.6%. That is as uncertain as the absorption near the edge.", "The shift exceeds the gap that it corrects, so the strength of the absorption near the edge is uncertain. If p, d or f levels of Bi and Ir form a band edge, spin–orbit coupling mixes them, which can brighten a weak or forbidden transition, though not one that parity forbids.", "Spin–orbit coupling, which is left out, narrows the least direct gap by 0.09 eV, and may move the onsets by as much.", "The remaining notes are on the crystal's structure and ground state.", "In r²SCAN, a gap as narrow as this crystal's is often half the real one, or less."]}, "run_times": {"this_property": ["HSE06 single point with band energies (12 atoms, 108 k-points, bands at 7 k-points): 27 s on 16 vCPUs (AMD EPYC).", "r²SCAN single point with independent-particle optics (12 atoms, 192 k-points, 48-point k-mesh for the optics, 102 bands, k·p interpolation between the k-points): 54 s on 4 vCPUs (AMD EPYC).", "r²SCAN single point with independent-particle optics (12 atoms, 192 k-points, 1 k-point for the optics, 31 empty bands): 18 s on 4 vCPUs (AMD EPYC).", "Together these used 12 vCPU-minutes."]}}